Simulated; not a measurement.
{"formula": "BaPt2Zn", "space_group": "R-3m", "property": "optical response and colour of a metal", "method": {"name": "r²SCAN", "program": "dft", "known_error": "In our tests on 21 metals, its reflectance near 633 nm missed the measured one by 4 percentage points in the median, but by 19 to 28 in copper, TiN and AuAl₂, and in an earlier test by 38 in VN."}, "notes": ["The spectrum is that of independent particles, without local fields or spin–orbit coupling. The free electrons' damping isn't calculated, but taken as 0.1 eV. The transitions between bands are smeared by 0.1 eV, and their lifetimes, which would smooth peaks and dips, are left out.", "A reflectance is a flat surface's at normal incidence, and the colour is that of its mirror reflection in daylight. They and ε are means over polarisations. The film is free-standing and has that mean ε, and the sunlight is AM1.5G. The sphere is far smaller than the wavelength, and a value for a range is a mean over photon energy. The dip is the lowest clear local minimum from 390 to 750 nm, and its place is only rough.", "The lowest plasmon is taken as the first energy at which ε₁ rises through zero with an ε₂ under 2, or under 5 if that zero is sharp. The strongest peak of energy loss can lie far higher."], "values": {"unscreened_plasma_energy_of_free_electrons_eV": 5.19, "least_unscreened_plasma_energy_over_polarisations_eV": 2.48, "polarisation_of_plasmon_and_onset": "across c", "lowest_plasmon_eV": 6.22, "interband_onset_eV": null, "reflectance_percent": {"450 nm": 41, "550 nm": 46, "633 nm": 46, "650 nm": 48}, "permittivity_at_633_nm": {"ε1": -0.54, "ε2": 8.2}, "dip_in_reflectance": {"wavelength_nm": 440, "reflectance_percent": 40}, "interband_ε2": {"0.5 eV": 25, "0.75 eV": 12, "1 eV": 9.6, "1.25 eV": 15, "1.5 eV": 14, "2 eV": 8.1, "3 eV": 9.1, "5 eV": 5.4}, "plasmonic_quality_−ε1/ε2_at_633_nm": 0.07, "colour_CIELAB": {"L*": 73, "a*": -2, "b*": 4, "C*": 5}, "sunlight_absorbed_by_an_opaque_piece_percent": 47, "daylight_through_a_10_nm_film_percent": 41, "width_of_hyperbolic_range_eV": 0.0, "absorption_of_a_small_sphere_in_water_um2_per_um3": {"400 to 700 nm": 20, "700 to 1350 nm": 6.6}, "mean_interband_ε2_from_800_to_2500_nm": 14}, "structure": {"cell": {"a": 4.479, "c": 16.499}, "sites": [["Ba", "3a", 0, 0, 0], ["Pt", "6c", 0, 0, 0.1903], ["Zn", "3b", 0, 0, 0.5]], "relaxed_in": "r²SCAN", "starting_structure": "a calculated one from the Alexandria database"}, "ground_state": {"method": "r²SCAN", "program": "dft", "energy_above_hull_meV_per_atom": 93, "magnetic_order": "none"}, "notes_on_the_results": {"notes": ["The free electrons' plasma energy is 5.19 eV (6.1 across c and 2.5 along c). The plasmon is given for light polarised across c, where the crystal conducts best. With the transitions between bands, the lowest plasmon lies at 6.22 eV, where that polarisation's ε₁ rises through zero and ε₂, with the free electrons' part, is 2.0. By axis, the lowest plasmons are: 6.22 eV across c and none under 8 eV (a zero at 0.72 eV is too damped) along c.", "Up to 8 eV, the mean ε₂ of the transitions between bands has local peaks of 28 at 0.4 eV, 15 at 1.4 eV and 10 at 2.3 eV. For light polarised across c, the ε₂ of the transitions between bands is already over 1 at 0.3 eV, the lowest energy that is looked at, so no onset is given. A clear window, in which it stays under 1 just above the plasmon, is looked for only where the plasmon lies under 5 eV.", "At 633 nm, by axis, ε is −5.2 + 10i across c and 8.8 + 4.1i along c. Depending on the polarisation, it reflects 56% across c and 27% along c, a contrast of 28 points by the unrounded values.", "The absorption of a small sphere of it in water has no strong, clear peak between 0.5 and 5 eV, but rises to 97 μm² per μm³ by 5 eV. The sphere's plasmon needs ε₁ near −3.5 and a small ε₂.", "From 0.72 eV to 5.08 eV, ε₁ is negative for one polarisation and positive for another, and that is the widest of several such stretches. But to count as hyperbolic it has to be larger in size than ε₂ in both, and no such range is 0.05 eV wide. Within that stretch it comes nearest at 1.09 eV, where ε is −16 + 16i across c and 6.0 + 6.4i along c."]}, "run_times": {"this_property": ["r²SCAN single point with independent-particle optics (4 atoms, 675 k-points, 73 bands, k·p interpolation between the k-points): 62 s on 4 vCPUs (Intel Xeon)."]}}